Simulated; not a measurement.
{"formula": "Li6MnBr8", "space_group": "Fm-3m", "property": "effective masses", "method": {"name": "r²SCAN+U without spin–orbit coupling or phonons, as the bare bands' conductivity masses, averaged over each edge's carriers at 300 K", "program": "The DFT code and BoltzTraP2 26.3.1"}, "notes": ["The distance to the next band is the least at one k-point, among the states within 0.1 eV of the edge.", "The masses are averaged over magnetic domains.", "The moments are held in their order, which a real crystal may have lost at 300 K. Another order, even of nearly the same energy, can halve or double a heavy mass.", "These masses can depend strongly on the U, and with the same U two codes differed by a quarter in one of our tests. Real carriers in such a crystal may hop as small polarons, which are left out.", "The remaining notes are on the crystal's structure and ground state.", "In our tests on five chlorides and bromides, the gap in r²SCAN with a U was up to 1.5 eV too narrow.", "r²SCAN+U can choose the wrong magnetic order, or give one to a crystal that really has none."], "caution": "Some of these results are doubtful; see the notes after them.", "structure": {"cell": {"a": 10.996}, "sites": [["Li", "24d", 0, 0.25, 0.25], ["Mn", "4a", 0, 0, 0], ["Br", "8c", 0.25, 0.25, 0.25], ["Br", "24e", 0.2451, 0, 0]], "relaxed_in": "r²SCAN+U (U = 1.7 eV on Mn)", "starting_structure": "a calculated one, made by putting other elements into a structure from the Materials Project or the Crystallography Open Database and relaxing it with the learned potential PET-OMat"}, "values": {"electron_mass_mₑ": 8.9, "electron_density_of_states_mass_mₑ": 6.9, "effective_density_of_conduction_states_at_300_K_per_cm3": 4.6e+20, "distance_to_the_next_conduction_band_of_its_spin_eV": 0.0, "hole_mass_mₑ": 1.8, "hole_density_of_states_mass_mₑ": 2.6, "effective_density_of_valence_states_at_300_K_per_cm3": 1.1e+20, "distance_to_the_next_valence_band_of_its_spin_eV": 0.19}, "ground_state": {"method": "r²SCAN+U", "program": "dft", "energy_above_hull_meV_per_atom": 5, "magnetic_order": "antiferromagnetic"}, "notes_on_the_results": {"notes": ["The magnetic cell is twice as large as the crystal's primitive cell. That folds the bands, so the next band can be the same one, brought from another wavevector.", "The remaining notes are on the crystal's structure and ground state.", "The spins lie 7.8 Å or more apart and hardly couple, so they would be paramagnetic at all but the lowest temperatures."], "on_the_method": {"known_error": "We have no test on magnets or on bands as narrow as its electrons', whose masses depend strongly on the functional and the U, and whose real carriers often hop as small polarons."}}, "run_times": {"this_property": ["r²SCAN+U single point with band energies, 5 runs (30 atoms, 64 k-points, spin-polarised): from 25 s (bands at 76 k-points) to 4.4 min (bands at 320 k-points) on 16 vCPUs, summing to 8.3 min.", "BoltzTraP2, band interpolation and Boltzmann transport (30 atoms, 12 bands, 213 irreducible k-points): 7 s on 4 vCPUs (Intel Xeon).", "Together these used 2.2 vCPU-hours."]}}